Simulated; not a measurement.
{"formula": "KNa2CuO2", "space_group": "I4mm", "property": "band gap", "method": {"name": "HSE06, without phonons or spin–orbit coupling, but for the values that name the coupling", "program": "dft", "known_error": "In our tests on 80 compounds of Cu or Ag, HSE06 missed the measured gap by 0.35 eV on average, and was usually too narrow."}, "notes": ["Coordinates of k are in the reciprocal axes of the conventional cell.", "The remaining notes are on the crystal's structure and ground state.", "A real form can lie above another if it is made at high pressure or temperature. DFT can also misrank two forms, as r²SCAN puts rutile above anatase, and hcp Co above bcc.", "r²SCAN binds monovalent Cu in oxides too weakly against divalent Cu and the metal, by about 0.1 eV for each Cu atom in our test against measurement. So it makes Cu₂O unstable against CuO and Cu, though the real one is stable."], "caution": "The crystal's structure or ground state is in some doubt; see the notes after the results.", "values": {"band_gap_eV": 3.28, "gap_type": "indirect", "valence_top_at": "zone-boundary point k = (0, 0, 1)", "conduction_bottom_at": "Γ", "least_direct_gap_eV": 3.72, "least_direct_gap_at": "Γ", "band_gap_with_spin_orbit_eV": 3.24}, "structure": {"cell": {"a": 4.355, "c": 10.601}, "sites": [["K", "2a", 0, 0, 0], ["Na", "4b", 0, 0.5, 0.2035], ["Cu", "2a", 0, 0, 0.4288], ["O", "2a", 0, 0, 0.2606], ["O", "2a", 0, 0, 0.5978]], "relaxed_in": "r²SCAN", "starting_structure": "a calculated one from the Materials Project"}, "ground_state": {"method": "r²SCAN", "program": "dft", "energy_above_hull_meV_per_atom": 7, "band_gap_eV": 2.01, "magnetic_order": "none"}, "notes_on_the_results": {"notes": ["The gap with spin–orbit coupling is HSE06's, less the 0.04 eV that the coupling takes from the gap in r²SCAN on this structure.", "The remaining notes are on the crystal's structure and ground state.", "The crystal lies 7 meV per atom above another structure of this formula, one from Alexandria in space group Pnnm."]}, "run_times": {"this_property": ["HSE06 single point with band energies (6 atoms, 147 k-points, bands at 4 k-points): 16 s on 16 vCPUs (AMD EPYC).", "r²SCAN+SOC single point with band energies (6 atoms, 128 k-points, with a search for the band edges over many further k-points): 13 s on 16 vCPUs (AMD EPYC).", "Together these used 7.7 vCPU-minutes.", "Of these, the runs added for a study of the band edges with spin–orbit coupling (methods run: r²SCAN+SOC) used 3.5 vCPU-minutes.", "A calculation may also rest on runs that weren't added for it."]}}